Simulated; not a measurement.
{"material": "I4₁/amd WB(001) on Fm-3m Rh(100)", "family": "joints between two conductors", "design": {"substrate": "Rh", "film": "WB", "fit": 1}, "method": "One abrupt interface between two stoichiometric slabs in vacuum, at 0 K, with the film strained to the substrate. Indices are on the axes of each space group's standard setting. Each crystal was relaxed beforehand in r²SCAN+rVV10 in VASP. The learned potential PET-MAD ranked its faces and endings, and with D3 chose the arrangement, and but for magnetic metals and some other magnets set the film's thinning and inner displacements and each slab's far face, which DFT holds as they are. r²SCAN+rVV10 in our DFT code (PAW, 480 eV, dipole correction) relaxed up to 6 Å on each side of the interface, and the same atoms of each slab alone, for up to three pairs of endings. The values are those of the pair with the highest work of separation less the cost of its two cuts, which is the potential's less what the bare slabs gain in DFT.", "check_against_measurements": {"summary": "The works were compared with published values for 30 pairs. The 6 pairs of solid elements, whose values rest on estimated surface energies, were 0.27 J/m² off (root mean square), but the 24 of a metal on a carbide, nitride or boride, mostly measured as liquid drops and then raised by 28% (the median by which the solid metals' calculated surface energies exceed their liquids' measured surface tensions), were 1.3 J/m² too high on average, and their differences hardly beat predicting none (1.15 against 1.26 J/m²). The work functions of 41 faces, nearly all of elements, were 0.31 eV off, and 0.11 eV too low on average. Works between other compounds, and the distance, are unchecked. About a fifth of the library was added after this comparison: most of its magnets, ordered alloys and semimetals, every crystal of over 24 atoms, and those with Pr, Nd or a noble gas.", "properties": {"work of separation": {"bar": "missed, with an error in a change of 1.18 J/m², against a bar of 0.45 and 1.44 for predicting no change", "least_change_taken_as_resolved": "1.45 J/m²"}, "contact potential": {"bar": "missed, with an error in a change of 0.41 eV, against a bar of 0.30 and 0.82 for predicting no change", "least_change_taken_as_resolved": "0.45 eV"}}}, "warnings": ["Nothing tests how far the two crystals would react in time, or whether this interface could be grown. Other faces, endings or oxygen contents can give very different values."], "substrate": {"formula": "Rh", "space_group": "Fm-3m", "lattice_lengths_A": [3.795, 3.795, 3.795], "face": "(100)", "cells_in_the_ending": 1, "outer_planes_before_relaxing": "Rh, Rh at 1.9 Å", "bare_work_function_eV": 5.17}, "film": {"formula": "WB", "space_group": "I4_1/amd", "lattice_lengths_A": [3.123, 3.123, 16.836], "face": "(001)", "cells_in_the_ending": 1, "outer_planes_before_relaxing": "B, W at 0.7 Å, W at 2.5 Å", "on_the_relaxed_bare_face": "each element's outermost atom lies at a depth of 0.0 Å for B and 0.5 Å for W", "note": "The lattice lengths are the unstrained crystal's, and the bare levels the strained film's.", "bare_work_function_eV": 4.67}, "fit": "4 cells of WB(001) on 5 of Rh(100), with [100] along [01-3], in 36.0 Å² and 83 atoms; the film is strained by −4.0% and −4.0% in the plane and +3.9% along its normal", "values": {"work_of_separation_J_per_m2": 5.22, "shortest_distance_across_A": 2.01, "contact_potential_eV": -0.5}, "standard_errors": {}, "definitions": {"work_of_separation_J_per_m2": "The energy to part the interface into two relaxed slabs, with the film still strained.", "shortest_distance_across_A": "The shortest distance between an atom of the substrate and one of the film.", "contact_potential_eV": "The film's work function less the substrate's, on the bare faces that join."}, "search": ["the learned potential PET-MAD, with D3's dispersion, relaxed 32 placings, and has a work of separation of 5.25 J/m² for this one", "WB ends, before relaxing and in one cell of its face, in B, W at 0.7 Å, W at 2.5 Å"], "other_endings": [], "bonding": "shortest distance across 2.01 Å (B–Rh, the film's atom first); contacts within 1.17 times their covalent radii and 0.7 Å of both atoms' shortest: B–Rh 25.0 per nm² at 2.01–2.26 Å, W–Rh 11.1 per nm² at 2.59–2.62 Å", "structure": {"cell_A": [[2.683, 5.366, 0.0], [-5.366, 2.683, 0.0], [0.0, 0.0, 38.4]], "symbols": "Rh Rh Rh Rh Rh Rh Rh Rh Rh Rh Rh Rh Rh Rh Rh Rh Rh Rh Rh Rh Rh Rh Rh Rh Rh Rh Rh Rh Rh Rh Rh Rh Rh Rh Rh B W W B B W W B B W W B B W W B B W W B B W W B B W W B B W W B B W W B B W W B B W W B B W W B", "substrate_atoms": 35, "positions_from_the_learned_potential_A": [[0.01, 5.36, 6.81], [-1.34, 4.02, 8.61], [-2.68, 2.68, 10.51], [-1.34, 4.02, 12.4], [-2.67, 2.68, 14.29], [-1.33, 4.04, 16.17], [-2.66, 2.74, 18.07], [-2.68, 2.68, 6.81], [-1.34, 6.71, 8.61], [-2.68, 5.37, 10.51], [-1.34, 6.71, 12.4], [-2.68, 5.37, 14.3], [-1.32, 6.7, 16.17], [-2.75, 5.42, 18.13], [-2.68, 5.36, 6.81], [-4.02, 4.02, 8.61], [-5.37, 2.68, 10.51], [-4.02, 4.02, 12.4], [-2.68, 8.04, 14.29], [-4.02, 4.03, 16.15], [-2.64, 8.03, 18.05], [-2.68, 8.05, 6.81], [1.34, 4.02, 8.61], [0.0, 2.68, 10.51], [1.34, 4.02, 12.4], [-0.0, 2.68, 14.3], [1.32, 4.03, 16.18], [-0.03, 2.61, 18.11], [0.01, 2.68, 6.81], [-1.34, 1.34, 8.61], [0.0, 5.37, 10.51], [-1.34, 1.34, 12.4], [-0.0, 5.37, 14.28], [-1.35, 1.32, 16.17], [-0.03, 5.35, 18.08], [0.16, 5.48, 31.59], [-1.85, 4.8, 31.08], [0.16, 5.48, 29.19], [0.83, 3.47, 28.49], [-0.51, 4.14, 27.42], [-2.52, 3.46, 26.68], [-0.51, 4.13, 24.85], [1.5, 4.8, 24.12], [0.83, 3.46, 23.07], [-1.18, 2.79, 22.31], [0.85, 3.47, 20.46], [-1.23, 2.8, 19.84], [-1.18, 2.79, 31.59], [-3.2, 2.12, 31.08], [-1.18, 2.79, 29.19], [-0.51, 0.78, 28.49], [-1.85, 1.45, 27.42], [-1.18, 6.15, 26.68], [-1.85, 1.45, 24.85], [0.16, 2.12, 24.09], [-0.51, 0.78, 23.07], [0.16, 5.47, 22.35], [-0.5, 0.81, 20.49], [0.17, 5.49, 20.09], [-2.52, 6.82, 31.59], [0.83, 3.46, 31.08], [-2.52, 6.82, 29.19], [-1.85, 4.81, 28.49], [-3.19, 5.48, 27.42], [0.16, 2.12, 26.68], [-3.2, 5.47, 24.84], [-1.19, 6.15, 24.11], [-1.85, 4.81, 23.07], [-3.87, 4.14, 22.3], [-1.84, 4.79, 20.51], [-3.94, 4.07, 19.28], [-3.87, 4.13, 31.59], [-0.51, 0.78, 31.08], [-3.87, 4.14, 29.19], [-3.2, 2.12, 28.49], [-4.54, 2.79, 27.42], [1.5, 4.81, 26.68], [-4.53, 2.8, 24.84], [-2.52, 3.46, 24.1], [-3.2, 2.12, 23.07], [-2.53, 6.82, 22.31], [-3.22, 2.12, 20.52], [-2.53, 6.81, 19.84]], "relaxed_positions_A": [[0.01, 5.36, 6.81], [-1.34, 4.02, 8.61], [-2.68, 2.68, 10.51], [-1.34, 4.02, 12.4], [-2.67, 2.69, 14.3], [-1.32, 4.05, 16.16], [-2.63, 2.75, 18.09], [-2.68, 2.68, 6.81], [-1.34, 6.71, 8.61], [-2.68, 5.37, 10.51], [-1.34, 6.71, 12.4], [-2.68, 5.37, 14.3], [-1.31, 6.7, 16.16], [-2.75, 5.43, 18.15], [-2.68, 5.36, 6.81], [-4.02, 4.02, 8.61], [-5.37, 2.68, 10.51], [-4.02, 4.02, 12.4], [-2.68, 8.05, 14.3], [-4.01, 4.03, 16.15], [-2.61, 8.04, 18.09], [-2.68, 8.05, 6.81], [1.34, 4.02, 8.61], [0.0, 2.68, 10.51], [1.34, 4.02, 12.4], [0.01, 2.68, 14.3], [1.34, 4.05, 16.16], [-0.03, 2.63, 18.1], [0.01, 2.68, 6.81], [-1.34, 1.34, 8.61], [0.0, 5.37, 10.51], [-1.34, 1.34, 12.4], [0.0, 5.37, 14.27], [-1.35, 1.33, 16.16], [0.01, 5.37, 18.13], [0.11, 5.44, 31.66], [-1.9, 4.77, 31.15], [0.11, 5.44, 29.26], [0.78, 3.43, 28.56], [-0.56, 4.1, 27.49], [-2.57, 3.43, 26.75], [-0.57, 4.09, 24.87], [1.46, 4.77, 24.13], [0.78, 3.43, 23.07], [-1.23, 2.76, 22.31], [0.79, 3.43, 20.45], [-1.26, 2.76, 19.84], [-1.23, 2.76, 31.66], [-3.25, 2.09, 31.15], [-1.23, 2.76, 29.26], [-0.56, 0.75, 28.56], [-1.9, 1.42, 27.49], [-1.23, 6.11, 26.75], [-1.9, 1.43, 24.87], [0.11, 2.09, 24.1], [-0.56, 0.75, 23.07], [0.11, 5.44, 22.38], [-0.57, 0.77, 20.49], [0.11, 5.45, 20.14], [-2.58, 6.78, 31.66], [0.78, 3.43, 31.15], [-2.58, 6.78, 29.26], [-1.91, 4.77, 28.56], [-3.25, 5.44, 27.49], [0.11, 2.09, 26.75], [-3.25, 5.43, 24.86], [-1.24, 6.11, 24.13], [-1.9, 4.77, 23.07], [-3.92, 4.1, 22.31], [-1.89, 4.75, 20.5], [-3.97, 4.05, 19.28], [-3.92, 4.1, 31.66], [-0.56, 0.74, 31.15], [-3.92, 4.1, 29.26], [-3.25, 2.09, 28.56], [-4.59, 2.76, 27.49], [1.45, 4.77, 26.75], [-4.58, 2.77, 24.86], [-2.57, 3.43, 24.09], [-3.25, 2.09, 23.07], [-2.58, 6.78, 22.32], [-3.28, 2.09, 20.5], [-2.57, 6.77, 19.86]], "largest_force_eV_per_A": 0.071}, "run_times": ["structure search with the learned potential PET-MAD and D3 (83 atoms): 141 s on 16 vCPUs (AMD EPYC).", "r²SCAN+rVV10 relaxation of a slab in our DFT code, 3 runs (35 to 83 atoms): 58 to 287 s each on 16 vCPUs (AMD EPYC, Intel Xeon).", "r²SCAN+rVV10 single point of a slab in our DFT code, 3 runs (35 to 83 atoms): 57 to 186 s each on 16 vCPUs (AMD EPYC, Intel Xeon)."]}